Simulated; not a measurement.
{"formula": "K2Pu3O8(TeO3)2", "space_group": "P-1", "property": "magnetic ground state among collinear orders", "method": {"name": "r²SCAN", "program": "dft", "known_error": "On compounds of Ce, Yb and the actinides in our tests, it told rightly whether a magnet has a net moment or is an antiferromagnet in 29 of 41, and gave moments to 30 of 43 that have no magnetic order."}, "notes": ["The moments are spins alone, and a site's is that within a sphere whose radius is about 0.4 of its atom's shortest bond.", "A label such as Pu1 counts that element's sites, in the structure's order.", "The values with spin–orbit coupling rest on a further run, with no atom moved and the spins started along c. All the others leave it out. A small change in an actinide's spin doesn't show that the coupling matters little.", "A partly filled 5f shell has several states in r²SCAN, and a calculation can end in one that is up to 0.1 eV per atom above the lowest, with another gap and another ranking of the magnetic orders.", "The moments on plutonium are the spins alone, without the orbital moment, which opposes the spin and is usually as large or larger. The real moments on plutonium, and their order, may be quite different, or they may vanish.", "r²SCAN puts the filled 5f levels of plutonium too high and the empty ones too low, so the real gap may be much wider than r²SCAN's, as it was by 1.5 to 2 eV in our tests of three dioxides.", "With spin–orbit coupling a gap in r²SCAN is usually too narrow, so it needn't be nearer the real one than the gap without."], "caution": "Some of these results are doubtful; see the notes after them.", "values": {"magnetic_order": "ferromagnetic", "kind_of_order_is_decided_in_this_method": false, "net_moment_μB_per_formula_unit": 6.0, "magnetisation_T": 0.2, "site_moments_μB": {"Pu1": 1.7, "Pu2": 1.68, "O1": -0.1, "O4": -0.05, "O6": -0.1, "O7": -0.1}, "with_spin_orbit": {"sizes_of_spin_moments_μB": {"Pu": 1.54}, "net_spin_moment_μB_per_formula_unit": 5.59}, "without_it_on_the_same_k_points": {"sizes_of_spin_moments_μB": {"Pu": 1.68}, "net_spin_moment_μB_per_formula_unit": 6.0}, "list_of_orders": [{"order": "spins opposed in none of the Pu2–Pu2 pairs at 3.75 Å, none at 5.62 Å and all at 6.09 Å", "energy_meV_per_magnetic_atom": -0.1}, {"order": "parallel spins", "energy_meV_per_magnetic_atom": 0}, {"order": "spins opposed in none of the Pu2–Pu2 pairs at 3.75 Å, all at 5.62 Å and all at 6.09 Å", "energy_meV_per_magnetic_atom": 0.0}, {"order": "spins opposed in none of the Pu2–Pu2 pairs at 3.75 Å, all at 5.62 Å and none at 6.09 Å", "energy_meV_per_magnetic_atom": 1.0}, {"order": "spins opposed in all of the Pu2–Pu2 pairs at 3.75 Å, all at 5.62 Å and all at 6.09 Å", "energy_meV_per_magnetic_atom": 6.5}]}, "structure": {"cell": {"a": 6.962, "b": 6.787, "c": 8.06, "alpha": 102.81, "beta": 100.9, "gamma": 100.39}, "sites": [["K", "2i", 0.2917, 0.6013, 0.1679], ["Pu", "1a", 0, 0, 0], ["Pu", "2i", 0.3991, 0.8319, 0.7696], ["Te", "2i", 0.1537, 0.3135, 0.4745], ["O", "2i", 0.0343, 0.2243, 0.9169], ["O", "2i", 0.038, 0.7875, 0.7417], ["O", "2i", 0.1954, 0.599, 0.4892], ["O", "2i", 0.3172, 0.994, 0.0252], ["O", "2i", 0.3595, 0.2692, 0.363], ["O", "2i", 0.3996, 0.0514, 0.6842], ["O", "2i", 0.3917, 0.606, 0.8493]], "relaxed_in": "r²SCAN", "starting_structure": "a guess, made by putting other elements into another crystal's structure, and relaxing or resizing it with learned potentials"}, "ground_state": {"method": "r²SCAN", "program": "dft", "energy_above_hull_meV_per_atom": 20}, "notes_on_the_results": {"notes": ["By their coarse meshes of k-points, the list's energies can be several meV off.", "The magnetic order is undecided, since the lowest states are too close to rank with confidence. One of them has opposed spins and no net moment, and the values are for another.", "This is the lowest state found from 19 collinear starts. The list's distances and energies, per Pu, are from rougher runs with fewer k-points, on the structure relaxed from parallel spins. The differences below zero are too small for those runs to tell, and the lowest had no final run. The list leaves out further states, from +3.2 up."]}}